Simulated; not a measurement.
{"material": "amorphous In₂O₃", "defect": "Ru in place of In", "method": "These results are calculated by density functional theory, in the hybrid HSE06 unless a key names another functional. The film is modelled by 6 periodic cells, with no surface, which were chosen from 8 for a low energy and a wide gap. First the learned potential PET-MAD-S 1.6 quenched them from the melt at about 60 K/ps, with springs to keep hot anions from pairing. r²SCAN then aged each by keeping whichever of over 100 local disturbances lowered it, and r²SCAN+rVV10 relaxed it to zero stress. Plain r²SCAN then relaxed its atoms once more. Each site is a random In atom of a cell. The film only relaxes about the defect, and isn't melted or annealed with it, so an impurity that was there during growth may be bonded otherwise. Our plane-wave PAW DFT code relaxed each charge at fixed volume and spin, first in r²SCAN (500 eV) from distorted starts and from the neighbouring charges' structures, and then in HSE06 (450 eV) from the best of those, at the k-point (¼, ¼, ¼), with Γ too for the band edges. Spin–orbit coupling and zero-point motion are left out. Charged cells have Kumagai and Oba's correction, and vertical levels that of Gake et al., both in our own code, with the film's dielectric constants from perturbation theory in r²SCAN, at Γ in one to three of its cells.", "known_error": "In our tests, mostly on vacancies, H and main-group guests in oxides and nitrides, a site's thermodynamic level in HSE06 moved by 0.05 eV in VASP at the same structures (root mean square), by 0.2 in a cell four times as large, and by 0.2 with 60% more starts, which moved a mean of six sites by 0.1. Most hardly moved, and a few by 1 eV or more. Those starts moved HSE06's vertical levels by 0.4 eV, and formation energies in both HSE06 and r²SCAN by 0.2, apart from two sites in Si₃N₄. Where we compared them, HSE06's gaps of such cells lay from about 1.5 eV under measured ones (SiO₂ and AlN) to about 1 over (Nb₂O₅), so whether a level near an edge is in a real film's gap isn't settled.", "check_against_measurements": "In HSE06, eleven vertical levels in amorphous oxides were 0.9 eV from measured absorption, photoemission and detrapping energies (root mean square), which misses our bar of 0.6, though an absorption also has the attraction that these leave out. The error in a change was 1.2 eV, against 2.1 for predicting none. HSE06's thermodynamic levels in two silicate glasses failed against redox potentials in melts: under 80% of pairs were in order, and changes were worse than predicting none. A melt compensates each charge and these cells don't, and the errors follow the defect's charge, by about 1 eV for each unit.", "definitions": "A level is the Fermi level at which two relaxed charges are equal in energy, whatever barrier lies between them. A vertical level keeps the atoms of its first charge, and has no attraction between electron and hole. Each method's edges are its own highest filled and lowest empty levels of the same cell with nothing added. They can be tail states, and they and the film's own traps can lie on the miscoordinated atoms that a fast quench leaves. U is the level at which a charge gains an electron less that at which it loses one. It is given only at sites where every carrier is on or beside the defect, and the spin on the Ru changes in both steps with no bond between anions made or broken, so its mean needn't be the difference of the mean levels. A carrier counts as spread if under about half of it lies in a sphere of 15 atoms' volume. So small a cell can't hold a shallow, hydrogen-like state. A state with no unpaired electron is spin-restricted. Each method has its own state of each charge, which is the lowest that it found, except that one with a spread carrier has to be 0.7 eV lower to count, and one with a carrier trapped elsewhere 0.5 eV. Charges that weren't tried can be lower, as the film itself can trap further carriers. A bond is any contact within 0.45 Å of the covalent radii's sum that no third atom bridges at over 80°. Formation energies have the Fermi level at the method's own valence edge, and exchange atoms with hcp Ru and tetragonal In. They leave out what the glass itself gained, where undoing the defect shows a gain. If the Ru held all the change, its formal valence would be the charge plus 3. An atom's spin or share is that in its Voronoi cell.", "charges_tried": ["+3", "+2", "+1", "0", "−1"], "site": "3 of 6", "place_angstrom": [7.37, 3.56, 4.64], "bonds_of_the_In_that_was_there_in_r2scan": "O at 2.06, O at 2.09, O at 2.15, O at 2.16, O at 2.21 Å", "the_host_cells_atoms_by_number_of_bonds_in_r2scan": {"In": {"5": 12, "6": 27, "7": 3}, "O": {"3": 9, "4": 54}}, "structure_before_relaxing_made_from_the_r2scan_host": {"lattice_angstrom": [[11.157, -0.24, 0.018], [-0.244, 11.034, -0.193], [0.017, -0.194, 11.084]], "positions_angstrom": {"In1": [0.47, 8.95, 3.51], "In2": [3.55, 8.64, 10.26], "In3": [1.09, 5.48, 7.4], "In4": [9.21, 4.5, 9.95], "In5": [7.95, 6.46, 6.85], "In6": [1.01, 10.67, 9.83], "In7": [0.74, 6.39, 1.38], "In8": [0.86, 4.03, 4.41], "In9": [8.56, 1.21, 9.35], "In10": [11.67, 1.39, 7.48], "In11": [6.11, 6.5, 10.21], "In12": [6.25, 3.25, 8.93], "In13": [3.61, 3.58, 2.26], "In14": [5.99, 6.28, 3.59], "In15": [4.14, 3.35, 5.49], "In16": [9.55, 10.64, 0.84], "In17": [5.46, 0.88, 3.47], "In18": [9.49, 3.65, 6.98], "In19": [9.84, 6.18, 4.03], "In20": [6.58, 3.97, 1.04], "In21": [2.51, 0.36, 5.22], "In22": [7.52, 0.49, 6.23], "In23": [6.46, 9.7, 0.56], "In24": [8.75, 7.3, 1.02], "In25": [5.17, 8.95, 5.55], "In26": [7.95, 8.87, 3.91], "In27": [1.12, 2.9, 10.88], "In28": [4.37, 0.89, 0.36], "In29": [7.74, 9.24, 8.67], "In30": [1.61, 0.7, 2.09], "In31": [5.0, 0.0, 8.32], "In32": [10.63, 7.41, 9.22], "In33": [3.22, 5.49, 10.63], "In34": [4.6, 6.03, 7.37], "In35": [2.7, 6.57, 4.72], "In36": [2.17, 9.01, 7.15], "In37": [3.51, 8.71, 2.14], "In38": [9.76, 3.06, 2.04], "In39": [10.11, 0.87, 4.12], "In40": [3.2, 2.87, 8.47], "In41": [10.21, 9.56, 6.38], "O42": [4.48, 7.74, 3.77], "O43": [10.48, 7.41, 2.28], "O44": [2.34, 7.29, 11.41], "O45": [11.59, 2.15, 3.17], "O46": [0.45, 10.48, 7.79], "O47": [2.77, 2.06, 6.6], "O48": [2.87, 4.49, 3.97], "O49": [7.67, 5.64, 0.16], "O50": [9.03, -0.25, 7.83], "O51": [0.63, 6.06, 5.23], "O52": [3.76, 10.48, 6.22], "O53": [8.0, 10.67, 10.46], "O54": [8.98, 1.17, 2.35], "O55": [1.64, 1.67, 9.26], "O56": [5.71, 4.85, 5.12], "O57": [0.26, 1.12, 0.41], "O58": [8.79, 10.46, 4.99], "O59": [6.82, 1.4, 8.03], "O60": [1.27, 7.44, 8.21], "O61": [9.19, 7.98, 7.71], "O62": [7.86, 4.43, 8.14], "O63": [9.8, 8.12, 4.79], "O64": [3.57, 1.82, 3.9], "O65": [5.04, 8.04, 0.63], "O66": [2.92, 9.96, 8.8], "O67": [5.2, 10.19, 10.09], "O68": [8.83, 2.22, 5.49], "O69": [5.4, 2.26, 1.7], "O70": [1.91, 7.46, 2.98], "O71": [3.68, 7.68, 6.34], "O72": [5.12, 5.07, 2.12], "O73": [2.73, 2.16, 1.0], "O74": [2.94, 5.16, 6.44], "O75": [2.05, 4.72, 1.01], "O76": [7.92, 3.87, 2.69], "O77": [4.59, 1.72, 9.54], "O78": [6.85, 7.59, 5.31], "O79": [4.83, 3.87, 7.57], "O80": [2.47, 10.46, 0.33], "O81": [7.9, 6.83, 2.96], "O82": [4.1, 6.83, 9.28], "O83": [-0.35, 10.62, 2.59], "O84": [10.3, 5.34, 8.24], "O85": [6.23, 9.78, 7.26], "O86": [6.24, 10.34, 4.36], "O87": [10.07, 2.36, 8.57], "O88": [10.81, 4.73, 2.88], "O89": [7.68, 2.82, 10.48], "O90": [2.0, 4.4, 9.26], "O91": [10.4, 3.61, 0.18], "O92": [8.73, 5.08, 5.48], "O93": [10.6, 9.11, 10.46], "O94": [0.36, 3.59, 6.43], "O95": [6.38, 6.82, 8.09], "O96": [7.57, 8.02, 10.38], "O97": [6.04, 2.02, 5.14], "O98": [8.12, 9.28, 1.8], "O99": [5.14, -0.52, 1.96], "O100": [1.11, 9.32, 5.44], "O101": [5.18, 4.52, 10.42], "O102": [0.42, 0.77, 5.58], "O103": [10.32, 6.18, 10.9], "O104": [2.32, 10.29, 3.16], "Ru105": [7.37, 3.56, 4.64]}}, "gap_in_hse06_ev": 2.2, "gap_in_r2scan_ev": 1.2, "levels": [{"charges": "+3/+2", "above_valence_edge_in_hse06_ev": 0.47, "below_conduction_edge_in_hse06_ev": 1.72, "above_valence_edge_in_r2scan_ev": -0.02}, {"charges": "+2/+1", "above_valence_edge_in_hse06_ev": 1.73, "below_conduction_edge_in_hse06_ev": 0.47, "above_valence_edge_in_r2scan_ev": 1.16}, {"charges": "+1/0", "above_valence_edge_in_hse06_ev": 2.51, "below_conduction_edge_in_hse06_ev": -0.31, "above_valence_edge_in_r2scan_ev": 1.78, "notes_on_hse06": ["Here it lies above the conduction edge, so charge 0 is at best metastable."]}, {"charges": "0/−1", "above_valence_edge_in_hse06_ev": 3.54, "below_conduction_edge_in_hse06_ev": -1.34, "above_valence_edge_in_r2scan_ev": 2.79, "notes_on_hse06": ["Here it lies above the conduction edge, so charge −1 is at best metastable."]}], "vertical_levels": [{"from_charge": "+3", "to_charge": "+2", "above_valence_edge_in_hse06_ev": 1.85, "below_conduction_edge_in_hse06_ev": 0.35}, {"from_charge": "+2", "to_charge": "+3", "above_valence_edge_in_hse06_ev": -0.51, "below_conduction_edge_in_hse06_ev": 2.71, "notes_on_hse06": ["Here it lies within the valence band."]}, {"from_charge": "+2", "to_charge": "+1", "above_valence_edge_in_hse06_ev": 2.54, "below_conduction_edge_in_hse06_ev": -0.34, "notes_on_hse06": ["Here it lies within the conduction band."]}, {"from_charge": "+1", "to_charge": "+2", "above_valence_edge_in_hse06_ev": 0.54, "below_conduction_edge_in_hse06_ev": 1.66}, {"from_charge": "0", "to_charge": "+1", "above_valence_edge_in_hse06_ev": 1.62, "below_conduction_edge_in_hse06_ev": 0.58}, {"from_charge": "−1", "to_charge": "0", "above_valence_edge_in_hse06_ev": 2.33, "below_conduction_edge_in_hse06_ev": -0.13, "notes_on_hse06": ["Here it lies within the conduction band."]}], "u_by_charge_in_hse06_ev": {"+2": 1.26, "+1": 0.77, "0": 1.03}, "gained_by_the_glass_itself_in_hse06_ev": 0.35, "gained_by_the_glass_itself_in_r2scan_ev": 0.18, "states_in_hse06": [{"charge": "+3", "unpaired_electrons": 0, "carriers": "on or beside the defect", "lowest_of_the_charges_tried_at_fermi_levels": "below 0.47 eV", "formation_energy_in_r2scan_ev": 0.08, "correction_included_in_hse06_ev": 1.02, "bonds_of_the_added_Ru": "O at 1.65, O at 1.86, O at 1.87, O at 1.87, O at 1.93 Å", "other_minima": [{"uncorrected_energy_over_this_in_hse06_ev": 0.01, "unpaired_electrons": 2}, {"uncorrected_energy_over_this_in_hse06_ev": 0.17, "unpaired_electrons": 4, "carriers": "some trapped elsewhere in the film"}], "unpaired_electrons_tried_in_either_method": [0, 2, 4], "starts": {"HSE06": 3, "r²SCAN": 21}, "largest_force_ev_per_angstrom": 0.005, "relaxed_positions_of_atoms_that_moved_over_0.15_angstrom": {"In1": [0.59, 9.08, 3.49], "In5": [7.8, 6.41, 6.88], "In7": [0.67, 6.41, 1.51], "In9": [8.45, 1.06, 9.27], "In12": [6.32, 3.25, 8.74], "In14": [5.86, 6.13, 3.7], "In15": [4.13, 3.56, 5.53], "In17": [5.67, 0.87, 3.31], "In18": [9.59, 3.7, 7.12], "In19": [9.89, 6.21, 4.28], "In20": [6.43, 3.88, 0.83], "In21": [2.74, 0.65, 5.08], "In22": [7.53, 0.2, 6.25], "In24": [8.66, 7.28, 1.2], "In25": [4.96, 8.88, 5.48], "In29": [7.46, 8.99, 8.72], "In30": [1.68, 0.66, 1.94], "In32": [10.64, 7.41, 9.42], "In34": [4.6, 6.3, 7.37], "In35": [2.56, 6.61, 4.76], "In36": [1.91, 9.11, 7.05], "In38": [10.19, 2.9, 1.94], "In39": [10.29, 0.75, 4.1], "In41": [9.94, 9.23, 6.59], "O43": [10.34, 7.44, 2.64], "O45": [11.81, 2.14, 3.17], "O46": [0.3, 10.48, 7.74], "O47": [2.97, 2.18, 6.55], "O49": [7.65, 5.55, 0.32], "O50": [8.79, -0.54, 7.85], "O51": [0.53, 5.98, 5.33], "O52": [3.62, 10.49, 6.12], "O54": [9.14, 1.22, 2.39], "O56": [6.07, 4.22, 4.87], "O58": [8.94, 10.36, 4.96], "O59": [6.81, 1.38, 7.85], "O61": [9.12, 7.81, 8.02], "O63": [8.85, 7.66, 5.4], "O64": [3.95, 1.98, 3.92], "O68": [9.04, 2.4, 5.39], "O69": [5.61, 2.12, 1.55], "O71": [3.38, 7.81, 6.32], "O72": [5.16, 4.89, 2.2], "O76": [7.97, 3.61, 2.91], "O78": [5.99, 6.85, 5.72], "O79": [4.9, 4.07, 7.52], "O81": [7.66, 6.89, 3.05], "O84": [10.41, 5.19, 8.47], "O85": [6.05, 9.68, 7.15], "O86": [6.26, 10.15, 4.36], "O87": [9.97, 2.08, 8.37], "O88": [10.7, 4.69, 2.98], "O89": [7.68, 2.83, 10.31], "O92": [8.55, 4.83, 5.43], "O95": [6.42, 7.03, 8.33], "O96": [7.56, 7.96, 10.59], "O97": [6.75, 1.8, 4.87], "O100": [0.51, 8.86, 5.5], "O102": [0.7, 0.82, 5.45], "O103": [10.27, 6.26, 11.13], "Ru105": [7.69, 3.37, 4.52]}}, {"charge": "+2", "unpaired_electrons": 3, "carriers": "on or beside the defect", "lowest_of_the_charges_tried_at_fermi_levels": "above 0.47 eV and below 1.73 eV", "formation_energy_in_r2scan_ev": 0.06, "correction_included_in_hse06_ev": 0.46, "bonds_of_the_added_Ru": "O at 1.80, O at 1.87, O at 1.90, O at 1.91, O at 2.02 Å", "atoms_with_most_spin": [{"atom": "Ru105", "spin": 1.95}, {"atom": "O76", "spin": 0.29, "from_the_added_atom_angstrom": 1.8, "bonds": "Ru at 1.80, In at 2.28, In at 2.44 Å"}, {"atom": "O56", "spin": 0.23, "from_the_added_atom_angstrom": 1.9, "bonds": "Ru at 1.90, In at 2.14, In at 2.19 Å"}, {"atom": "O68", "spin": 0.16, "from_the_added_atom_angstrom": 1.9, "bonds": "Ru at 1.91, In at 2.24, In at 2.29 Å"}], "unpaired_electrons_tried_in_either_method": [1, 3], "starts": {"HSE06": 2, "r²SCAN": 20}, "largest_force_ev_per_angstrom": 0.007, "relaxed_positions_of_atoms_that_moved_over_0.15_angstrom": {"In1": [0.59, 9.12, 3.5], "In3": [1.19, 5.52, 7.56], "In7": [0.68, 6.42, 1.53], "In9": [8.44, 1.08, 9.25], "In11": [6.09, 6.46, 10.36], "In14": [5.86, 6.11, 3.67], "In15": [4.11, 3.59, 5.55], "In17": [5.72, 0.9, 3.29], "In18": [9.63, 3.74, 7.08], "In19": [9.92, 6.26, 4.32], "In21": [2.77, 0.65, 5.08], "In22": [7.48, 0.13, 6.26], "In24": [8.68, 7.29, 1.21], "In25": [4.97, 8.84, 5.49], "In29": [7.48, 8.99, 8.74], "In32": [10.65, 7.4, 9.43], "In34": [4.63, 6.29, 7.39], "In36": [1.91, 9.11, 7.05], "In38": [9.96, 3.05, 2.06], "In39": [10.28, 0.82, 4.08], "In41": [9.94, 9.26, 6.58], "O43": [10.32, 7.5, 2.66], "O45": [11.75, 2.19, 3.11], "O46": [0.31, 10.5, 7.72], "O47": [3.01, 2.16, 6.59], "O49": [7.68, 5.55, 0.32], "O50": [8.78, -0.55, 7.84], "O51": [0.55, 5.98, 5.36], "O52": [3.62, 10.47, 6.13], "O56": [5.99, 4.2, 4.73], "O58": [8.94, 10.43, 4.95], "O59": [6.8, 1.39, 7.83], "O61": [9.14, 7.81, 8.02], "O63": [8.85, 7.75, 5.4], "O64": [4.0, 1.98, 3.95], "O68": [9.37, 2.58, 5.12], "O69": [5.57, 2.15, 1.55], "O71": [3.37, 7.79, 6.34], "O76": [7.96, 3.78, 2.9], "O78": [5.99, 6.82, 5.73], "O79": [4.91, 4.06, 7.55], "O81": [7.6, 6.96, 3.03], "O84": [10.44, 5.2, 8.49], "O85": [6.04, 9.65, 7.2], "O86": [6.24, 10.09, 4.39], "O87": [9.94, 2.08, 8.29], "O94": [0.52, 3.61, 6.57], "O95": [6.45, 7.01, 8.35], "O96": [7.56, 7.95, 10.61], "O97": [6.94, 1.69, 4.75], "O100": [0.51, 8.87, 5.5], "O102": [0.73, 0.86, 5.42], "O103": [10.29, 6.26, 11.15], "Ru105": [7.7, 3.39, 4.64]}}, {"charge": "+1", "unpaired_electrons": 4, "carriers": "on or beside the defect", "lowest_of_the_charges_tried_at_fermi_levels": "above 1.73 eV", "formation_energy_in_r2scan_ev": 1.22, "correction_included_in_hse06_ev": 0.12, "bonds_of_the_added_Ru": "O at 1.92, O at 1.92, O at 1.93, O at 2.06, O at 2.06 Å", "atoms_with_most_spin": [{"atom": "Ru105", "spin": 2.82}, {"atom": "O76", "spin": 0.32, "from_the_added_atom_angstrom": 2.1, "bonds": "Ru at 2.06, In at 2.12, In at 2.15 Å"}, {"atom": "O56", "spin": 0.22, "from_the_added_atom_angstrom": 1.9, "bonds": "Ru at 1.92, In at 2.12, In at 2.16 Å"}, {"atom": "O97", "spin": 0.18, "from_the_added_atom_angstrom": 1.9, "bonds": "Ru at 1.92, In at 2.05, In at 2.16 Å"}], "other_minima": [{"uncorrected_energy_over_this_in_hse06_ev": 0.02, "unpaired_electrons": 2}, {"uncorrected_energy_over_this_in_hse06_ev": 0.15, "unpaired_electrons": 2}], "unpaired_electrons_tried_in_either_method": [0, 2, 4], "starts": {"HSE06": 4, "r²SCAN": 24}, "largest_force_ev_per_angstrom": 0.017, "relaxed_positions_of_atoms_that_moved_over_0.15_angstrom": {"In1": [0.59, 9.1, 3.49], "In3": [1.18, 5.51, 7.54], "In7": [0.68, 6.4, 1.53], "In9": [8.43, 1.09, 9.25], "In14": [5.86, 6.1, 3.66], "In15": [4.12, 3.57, 5.54], "In17": [5.75, 0.93, 3.3], "In18": [9.61, 3.74, 7.04], "In19": [9.91, 6.24, 4.31], "In21": [2.77, 0.64, 5.08], "In22": [7.46, 0.12, 6.26], "In24": [8.67, 7.28, 1.19], "In25": [4.97, 8.82, 5.49], "In29": [7.49, 8.99, 8.74], "In32": [10.65, 7.38, 9.41], "In34": [4.63, 6.27, 7.38], "In36": [1.92, 9.11, 7.04], "In39": [10.26, 0.82, 4.05], "In41": [9.94, 9.27, 6.56], "O42": [4.37, 7.63, 3.75], "O43": [10.32, 7.49, 2.66], "O45": [11.72, 2.17, 3.07], "O46": [0.31, 10.5, 7.71], "O47": [3.01, 2.14, 6.59], "O50": [8.77, -0.55, 7.83], "O51": [0.56, 5.97, 5.35], "O52": [3.62, 10.46, 6.13], "O56": [5.95, 4.19, 4.68], "O58": [8.95, 10.43, 4.95], "O59": [6.76, 1.36, 7.87], "O61": [9.14, 7.81, 8.01], "O63": [8.86, 7.75, 5.38], "O64": [3.99, 1.96, 3.95], "O68": [9.42, 2.62, 5.01], "O69": [5.5, 2.19, 1.58], "O71": [3.37, 7.77, 6.33], "O78": [5.99, 6.81, 5.73], "O79": [4.91, 4.05, 7.54], "O81": [7.61, 6.96, 3.02], "O84": [10.43, 5.19, 8.47], "O85": [6.03, 9.64, 7.2], "O86": [6.25, 10.05, 4.39], "O87": [9.91, 2.06, 8.23], "O94": [0.51, 3.6, 6.56], "O95": [6.45, 7.01, 8.33], "O96": [7.55, 7.97, 10.59], "O97": [6.9, 1.65, 4.84], "O100": [0.52, 8.88, 5.5], "O102": [0.74, 0.86, 5.39], "O103": [10.31, 6.25, 11.15], "Ru105": [7.69, 3.39, 4.66]}}, {"charge": "0", "unpaired_electrons": 3, "carriers": "on or beside the defect", "formation_energy_in_r2scan_ev": 3.0, "bonds_of_the_added_Ru": "O at 1.94, O at 1.94, O at 1.96, O at 2.11, O at 2.28 Å", "atoms_with_most_spin": [{"atom": "Ru105", "spin": 2.31}, {"atom": "O68", "spin": 0.17, "from_the_added_atom_angstrom": 1.9, "bonds": "Ru at 1.94, In at 2.18, In at 2.28 Å"}, {"atom": "O56", "spin": 0.17, "from_the_added_atom_angstrom": 1.9, "bonds": "Ru at 1.94, In at 2.07, In at 2.14 Å"}, {"atom": "O76", "spin": 0.13, "from_the_added_atom_angstrom": 2.3, "bonds": "In at 2.06, In at 2.09, Ru at 2.28 Å"}], "other_minima": [{"uncorrected_energy_over_this_in_hse06_ev": 0.29, "unpaired_electrons": 1}], "unpaired_electrons_tried_in_either_method": [1, 3, 5], "starts": {"HSE06": 3, "r²SCAN": 25}, "largest_force_ev_per_angstrom": 0.044, "relaxed_positions_of_atoms_that_moved_over_0.15_angstrom": {"In1": [0.59, 9.1, 3.48], "In3": [1.18, 5.51, 7.52], "In7": [0.69, 6.39, 1.53], "In8": [0.74, 3.93, 4.48], "In9": [8.43, 1.09, 9.23], "In14": [5.91, 6.02, 3.69], "In15": [4.11, 3.55, 5.54], "In17": [5.75, 0.96, 3.26], "In18": [9.61, 3.74, 7.03], "In19": [9.92, 6.24, 4.29], "In21": [2.78, 0.62, 5.07], "In22": [7.44, 0.11, 6.23], "In24": [8.67, 7.27, 1.19], "In25": [4.98, 8.77, 5.49], "In29": [7.49, 8.99, 8.72], "In32": [10.65, 7.38, 9.41], "In34": [4.65, 6.25, 7.38], "In36": [1.93, 9.1, 7.03], "In39": [10.26, 0.84, 4.04], "In41": [9.94, 9.28, 6.54], "O42": [4.38, 7.56, 3.75], "O43": [10.32, 7.49, 2.65], "O45": [11.73, 2.16, 3.06], "O46": [0.31, 10.5, 7.7], "O47": [3.04, 2.11, 6.6], "O50": [8.77, -0.54, 7.81], "O51": [0.58, 5.97, 5.35], "O52": [3.62, 10.43, 6.12], "O56": [5.92, 4.17, 4.76], "O58": [8.96, 10.44, 4.93], "O59": [6.75, 1.35, 7.87], "O61": [9.15, 7.83, 8.01], "O63": [8.88, 7.77, 5.37], "O64": [3.96, 1.95, 3.92], "O68": [9.46, 2.59, 5.06], "O69": [5.49, 2.2, 1.54], "O71": [3.38, 7.75, 6.33], "O78": [6.01, 6.8, 5.74], "O79": [4.9, 4.04, 7.58], "O81": [7.59, 6.97, 3.0], "O84": [10.44, 5.2, 8.47], "O85": [6.02, 9.63, 7.21], "O86": [6.25, 9.97, 4.39], "O87": [9.92, 2.08, 8.26], "O94": [0.53, 3.6, 6.57], "O95": [6.47, 7.0, 8.33], "O96": [7.55, 7.98, 10.58], "O97": [6.87, 1.56, 4.8], "O100": [0.53, 8.88, 5.49], "O102": [0.75, 0.86, 5.39], "O103": [10.31, 6.25, 11.14], "Ru105": [7.68, 3.34, 4.84]}}, {"charge": "−1", "unpaired_electrons": 0, "carriers": "on or beside the defect", "formation_energy_in_r2scan_ev": 5.79, "correction_included_in_hse06_ev": 0.11, "bonds_of_the_added_Ru": "O at 1.87, O at 2.04, O at 2.10, O at 2.14, O at 2.20, In at 2.65 Å", "other_minima": [{"uncorrected_energy_over_this_in_hse06_ev": -0.37, "unpaired_electrons": 2, "carriers": "some away from the defect"}, {"uncorrected_energy_over_this_in_hse06_ev": -0.35, "unpaired_electrons": 4, "carriers": "some away from the defect"}, {"uncorrected_energy_over_this_in_hse06_ev": -0.33, "unpaired_electrons": 2, "carriers": "some away from the defect"}, {"uncorrected_energy_over_this_in_hse06_ev": 0.27, "unpaired_electrons": 0}], "unpaired_electrons_tried_in_either_method": [0, 2, 4], "starts": {"HSE06": 7, "r²SCAN": 22}, "largest_force_ev_per_angstrom": 0.023, "relaxed_positions_of_atoms_that_moved_over_0.15_angstrom": {"In1": [0.6, 9.08, 3.51], "In2": [3.39, 8.67, 10.37], "In5": [7.92, 6.25, 6.87], "In9": [8.5, 1.04, 9.33], "In10": [11.73, 1.3, 7.34], "In11": [6.02, 6.43, 10.36], "In13": [3.68, 3.75, 2.22], "In14": [5.88, 6.12, 3.65], "In15": [4.14, 3.56, 5.5], "In17": [5.89, 1.36, 3.32], "In18": [9.48, 3.49, 6.92], "In19": [9.77, 6.09, 4.18], "In21": [2.86, 0.65, 5.13], "In22": [7.68, 0.34, 6.25], "In24": [8.66, 7.3, 1.16], "In25": [5.12, 8.82, 5.66], "In29": [7.55, 8.88, 8.74], "In32": [10.84, 7.35, 9.48], "In34": [4.67, 6.23, 7.39], "In36": [2.01, 9.12, 7.08], "In37": [3.72, 9.0, 2.38], "In39": [10.26, 0.79, 4.13], "In41": [10.02, 9.13, 6.61], "O43": [10.36, 7.46, 2.64], "O44": [1.91, 7.23, 11.04], "O47": [2.92, 2.21, 6.57], "O50": [8.8, -0.61, 7.82], "O56": [5.66, 4.2, 4.32], "O58": [9.17, 10.21, 4.94], "O59": [6.81, 1.25, 8.08], "O61": [9.22, 7.75, 8.11], "O63": [8.92, 7.58, 5.45], "O64": [3.87, 2.0, 3.86], "O65": [4.79, 8.23, 0.77], "O67": [5.13, 10.28, 10.2], "O68": [8.96, 1.94, 5.43], "O69": [5.39, 2.42, 1.5], "O70": [1.98, 7.59, 2.89], "O71": [3.45, 7.77, 6.36], "O72": [5.09, 5.28, 1.86], "O78": [6.07, 6.74, 5.76], "O79": [4.92, 4.03, 7.53], "O81": [7.7, 6.91, 3.05], "O83": [-0.23, 10.63, 2.49], "O84": [10.38, 5.11, 8.35], "O85": [5.96, 9.47, 7.49], "O86": [6.46, 10.05, 4.64], "O87": [10.0, 2.02, 8.34], "O92": [8.63, 4.76, 5.38], "O93": [10.73, 9.15, 10.53], "O95": [6.55, 6.81, 8.35], "O96": [7.37, 8.0, 10.66], "O97": [6.29, 1.9, 5.53], "O99": [5.35, -0.29, 2.17], "O100": [0.64, 8.84, 5.51], "O102": [0.8, 0.8, 5.4], "O103": [10.24, 6.22, 11.12], "O104": [2.38, 10.39, 3.26], "Ru105": [7.37, 3.12, 4.62]}}]}